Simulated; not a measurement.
{"formula": "Y5Sn3", "space_group": "P6_3/mcm", "property": "surface energy and work function", "of": {"face": "(1 0 -1 1)", "termination": "Y, with Sn at 0.77 Å beneath it as cut"}, "method": {"name": "r²SCAN on a slab", "program": "dft", "known_error": "In our r²SCAN tests on four faces of Fe and Ni, work functions were 0.25 to 1.0 eV too low, and Fe's mean surface energy matched measurement; other magnets' are untested."}, "notes": ["The slab was started in the crystal's magnetic order, and no other was tried at the face.", "The surface stress is rough: in our test on one face of a metal, it went from 0.8 to 1.9 N/m with the mesh and the thickness.", "The cut isn't flat, but goes round some atoms.", "The cut breaks 19.7 Y–Y (3.30 to 3.94 Å) and 17.5 Y–Sn (3.08 to 3.57 Å) bonds per nm², for the two new faces together.", "The slab is bare and stoichiometric. A learned potential (PET-OMat) chose its cut and starting positions, from which r²SCAN relaxed it. A reconstruction may have been missed, and no other thickness was tried.", "The values leave out spin–orbit coupling."], "caution": "The crystal's structure or ground state is in some doubt; see the notes after the results.", "structure": {"cell": {"a": 8.956, "c": 6.595}, "sites": [["Y", "4d", "1/3", "2/3", 0], ["Y", "6g", 0.24, 0, 0.25], ["Sn", "6g", 0.6059, 0, 0.25]], "relaxed_in": "r²SCAN", "starting_structure": "a measured one from the Crystallography Open Database", "slab": {"atoms": 48, "thickness_A": 15.1, "surface_cell": {"a": 8.96, "b": 11.12, "gamma": 66.3}}}, "values": {"surface_energy_J_per_m2": 1.16, "work_function_eV": 3.31, "tensile_surface_stress_averaged_over_directions_N_per_m": 0.9, "outer_atoms_move_out_from_slab_middle_A": {"Y": -0.37}}, "ground_state": {"method": "r²SCAN", "program": "dft", "energy_above_hull_meV_per_atom": 0, "magnetic_order": "ferromagnetic", "kind_of_order_is_decided_in_this_method": false}, "notes_on_the_results": {"notes": ["Another cut of this face gives 1.22 J/m².", "The remaining notes are on the crystal's structure and ground state.", "The magnetic order is undecided, since the lowest states are too close to rank with confidence. DFT often gives a metal weak moments that the real one lacks, so this one's may not be real."]}, "run_times": {"this_property": ["The learned potential PET-OMat, first guess at the structure, which DFT may not use (16 atoms): 9 s on 4 vCPUs (AMD EPYC).", "The learned potential PET-OMat, screening and relaxations of candidate slabs, 3 runs (at most 96 atoms): from 49 s (1 face) to 2.5 min (12 faces) on 16 vCPUs (AMD EPYC), summing to 4.3 min.", "r²SCAN relaxation in a fixed cell, 6 runs (spin-polarised, cell with vacuum): from 61 s (32 atoms, 25 k-points, 5 steps) to 10 min (48 atoms, 20 k-points, 5 steps) on 16 vCPUs, summing to 30 min.", "r²SCAN single point, 12 runs (spin-polarised): from 54 s (16 atoms, 490 k-points) to 7.3 min (48 atoms, 35 k-points, cell with vacuum) on 16 vCPUs (AMD EPYC), summing to 35 min.", "Together these used 18 vCPU-hours.", "These runs were for 6 cuts of its faces together."]}}